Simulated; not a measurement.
{"formula": "Th2Pt4BeSi3", "space_group": "P-4m2", "property": "optical response and colour of a metal", "method": {"name": "r²SCAN", "program": "dft", "known_error": "In our tests on 21 metals, its reflectance near 633 nm missed the measured one by 4 percentage points in the median, but by 19 to 28 in copper, TiN and AuAl₂, and in an earlier test by 38 in VN."}, "notes": ["The spectrum is that of independent particles, without local fields or spin–orbit coupling. The free electrons' damping isn't calculated, but taken as 0.1 eV. The transitions between bands are smeared by 0.1 eV, and their lifetimes, which would smooth peaks and dips, are left out.", "A reflectance is a flat surface's at normal incidence, and the colour is that of its mirror reflection in daylight. They and ε are means over polarisations. The film is free-standing and has that mean ε, and the sunlight is AM1.5G. The sphere is far smaller than the wavelength, and a value for a range is a mean over photon energy.", "The lowest plasmon is taken as the first energy at which ε₁ rises through zero with an ε₂ under 2, or under 5 if that zero is sharp. The strongest peak of energy loss can lie far higher. Over 8 eV ε₁ often grazes zero, so the plasmon can be many eV wide, and another zero could have counted. Its energy hasn't been tested against measurement."], "structure": {"cell": {"a": 4.216, "c": 9.855}, "sites": [["Th", "2g", 0, 0.5, 0.2562], ["Pt", "1a", 0, 0, 0], ["Pt", "1b", 0.5, 0.5, 0], ["Pt", "2g", 0, 0.5, 0.6209], ["Be", "1c", 0.5, 0.5, 0.5], ["Si", "1d", 0, 0, 0.5], ["Si", "2g", 0, 0.5, 0.8657]], "relaxed_in": "r²SCAN", "starting_structure": "a calculated one from the Alexandria database"}, "values": {"unscreened_plasma_energy_of_free_electrons_eV": 3.78, "least_unscreened_plasma_energy_over_polarisations_eV": 2.55, "polarisation_of_plasmon_and_onset": "across c", "lowest_plasmon_eV": 17.37, "interband_onset_eV": null, "reflectance_percent": {"450 nm": 43, "550 nm": 43, "633 nm": 45, "650 nm": 47}, "permittivity_at_633_nm": {"ε1": 0.83, "ε2": 13}, "interband_ε2": {"0.5 eV": 62, "0.75 eV": 32, "1 eV": 24, "1.25 eV": 21, "1.5 eV": 19, "2 eV": 13, "3 eV": 13, "5 eV": 9.8}, "colour_CIELAB": {"L*": 72, "a*": 1, "b*": 0, "C*": 1}, "sunlight_absorbed_by_an_opaque_piece_percent": 46, "daylight_through_a_10_nm_film_percent": 33, "width_of_hyperbolic_range_eV": 0.0, "absorption_of_a_small_sphere_in_water_um2_per_um3": {"400 to 700 nm": 16, "700 to 1350 nm": 7.1}, "mean_interband_ε2_from_800_to_2500_nm": 28}, "ground_state": {"method": "r²SCAN", "program": "dft", "energy_above_hull_meV_per_atom": 1, "magnetic_order": "none"}, "notes_on_the_results": {"notes": ["The free electrons' plasma energy is 3.78 eV (4.3 across c and 2.5 along c). The plasmon is given for light polarised across c, where the crystal conducts best. That polarisation's ε₁ first rises through zero at 1.86 eV, but with an ε₂ of 12 that is too damped to count as a plasmon. The lowest zero that is sharp, or has little loss, is the plasmon at 17.37 eV.", "Up to 8 eV, the mean ε₂ of the transitions between bands has a local peak of 10 at 4.8 eV. For light polarised across c, the ε₂ of the transitions between bands is already over 1 at 0.3 eV, the lowest energy that is looked at, so no onset is given. A clear window, in which it stays under 1 just above the plasmon, is looked for only where the plasmon lies under 5 eV.", "At 633 nm, by axis, ε is 1.6 + 11i across c and −0.70 + 18i along c. Depending on the polarisation, it reflects 41% across c and 53% along c, a contrast of 11 points by the unrounded values.", "Between 0.5 and 5 eV, a small sphere of it in water absorbs with its most prominent peak at 3.60 eV, where its cross-section for each volume is 34 μm² per μm³ and ε is 0.94 + 8.5i for the polarisation that absorbs most. The sphere's plasmon needs ε₁ near −3.5 and a small ε₂.", "From 6.28 eV to 6.86 eV, ε₁ is negative for one polarisation and positive for another, and that is the widest of several such stretches. But to count as hyperbolic it has to be larger in size than ε₂ in both, and no such range is 0.05 eV wide. Within that stretch it comes nearest at 6.60 eV, where ε is 1.1 + 8.0i across c and −1.6 + 8.5i along c."]}, "run_times": {"this_property": ["r²SCAN single point with independent-particle optics (10 atoms, 384 k-points, 192-point k-mesh for the optics, 154 bands, k·p interpolation between the k-points): 2.1 min on 4 vCPUs (Intel Xeon)."]}}